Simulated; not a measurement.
{"formula": "TiC", "space_group": "Fm-3m", "property": "dilute substitutional solute", "of": {"solute": "Au"}, "method": {"name": "r²SCAN supercell, relaxed in a fixed cell and corrected for its strain", "program": "dft", "known_error": "In pure non-magnetic metals, plain r²SCAN missed 22 measured heats of solution by 0.13 eV on average and up to 0.5, 32 changes of volume by 0.6 Å³ and up to 3.8, with transition metals' the worst, and 18 bindings with a vacancy by 0.07 eV and up to 0.2, and all three heats at saturation were 0.3 to 0.7 eV too high; no compound was checked."}, "notes": ["One atom of Au took the place of one of C or Ti in a supercell of 72 atoms that repeats every 9.7 Å, and the atoms were relaxed in the fixed cell. Each of two unlike sites was calculated.", "No site between the atoms was calculated. Each relaxation kept its starting symmetry, so a lower form with less would have been missed. Zero-point motion and the entropy of vibrations are left out."], "caution": "Some of these results are doubtful; see the notes after them.", "values": {"replaces": "C", "heat_of_solution_from_its_element_eV": 3.77, "chemical_potential_of_the_replaced_atom_for_that_heat_from_its_element_eV": -0.93, "heat_of_solution_at_saturation_eV": 3.98, "change_of_volume_Å3_per_solute_atom": 17.6, "strongest_binding_with_a_neighbouring_vacancy_eV": -0.02, "that_vacancy_is_of": "C"}, "structure": {"cell": {"a": 4.328}, "sites": [["Ti", "4a", 0, 0, 0], ["C", "4b", 0.5, 0.5, 0.5]], "relaxed_in": "r²SCAN", "starting_structure": "a measured one from the Crystallography Open Database"}, "ground_state": {"method": "r²SCAN", "program": "dft", "energy_above_hull_meV_per_atom": 0, "magnetic_order": "none"}, "notes_on_the_results": {"notes": ["Its heat of solution on C is 3.77 eV, counted from fcc Au (space group Fm-3m). That is for the growth of the host that favours the solute most, with a chemical potential, counted from the element at 0 K, of −0.93 eV for C, in equilibrium with solid Ti₆C₅ from Alexandria. It would be 5.22 eV on Ti, in the growth that favours each. So those differences aren't site preferences. In a growth in which the host is poorest in C, the Au prefers the site of C to that of Ti by 2.39 eV. In a growth in which the host is poorest in Ti, the Au prefers the site of C to that of Ti by 0.52 eV. At saturation the heat on C is 3.98 eV, with chemical potentials, counted from the elements at 0 K, of −0.21 eV for Au and −0.93 eV for C, in equilibrium with solid TiAu₂ from the Materials Project and solid Ti₆C₅ from Alexandria. That heat depends on how stable solid Ti₆C₅ really is, for which only a predicted structure was used. The higher that is, the less dissolves.", "Relaxing moves the nearest atoms: 6 Ti by 0.27 Å outwards on average. By the cell's stress and the host's bulk modulus, each atom of Au would swell the crystal by 17.6 Å³, or 173% of a mean atom's volume. For the fixed cell's strain, 0.23 eV has been taken off its energy there. For so large a misfit, larger cells changed the heats by up to 0.2 eV in our tests. No moment was put on the solute.", "Its binding energy with a vacancy of C at 3.06 Å is −0.02 eV, which is too little to tell from none. There the Au, which is on C, moves 0.15 Å towards the empty site. That is counted from the solute and the vacancy in cells of their own, with every cell corrected for its strain. A lone vacancy takes −0.22 eV on C and 8.36 eV on Ti, in the growth for which the heat of solution is given.", "With a vacancy of Ti at 2.16 Å, the Au moves over half way into the empty site, and the cell lies 7.94 eV under the two apart. That can part into other defects than those two, so it isn't counted as a binding, though it may be bound."]}, "run_times": {"this_property": ["Choice of a supercell: 4 s on 16 vCPUs (Intel Xeon).", "r²SCAN single point, 3 runs (2 atoms, 7,776 k-points): 40 to 48 s each on 4 vCPUs, summing to 2.3 min.", "r²SCAN single point, 12 runs: from 25 s (71 atoms, 3×3×3 k-mesh, spin-polarised) to 9.3 min (71 atoms, 6×6×6 k-mesh) on 16 vCPUs, summing to 26 min.", "r²SCAN relaxation in a fixed cell, 12 runs (3×3×3 k-mesh): from 17 s (72 atoms, 4 steps) to 3.2 min (71 atoms, 15 steps) on 16 vCPUs (AMD EPYC), summing to 9.8 min.", "Together these used 9.6 vCPU-hours.", "Its runs, timed or not, include those on the perfect crystal, but not any shared ones behind its elements' energies and its competing phases."]}}